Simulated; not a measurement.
{"formula": "C4H6ClLiN2", "space_group": "Pca2_1", "property": "orbital make-up of the electronic states", "method": {"name": "r²SCAN+rVV10, with Löwdin's projections of the states", "program": "our DFT code", "known_error": "In our tests on 61 crystals, our DFT code and VASP agreed within 0.05 eV on a centre and 1 point on a share nine times in ten, but another choice of orbitals often changes a share by 10 to 60% of itself, and typically moves a centre by 0.1 eV, or by 0.3 for an early metal's d and 0.7 for a metal's p."}, "notes": ["Our DFT code projects the states on free atoms' orbitals, made orthogonal by Löwdin's method, and our own script averages over energy, so counts and shares are approximate.", "A shell's centre is the mean energy of the middle 80% of its filled states, over all its element's atoms, and its marks are the means around their 10% and 90% points. Its count includes its share of the bonds, so a formally empty shell has one too.", "What a shell has below the lowest energy that is counted, as in the 2s bands of N, O and F, is left out, so its count can be short.", "Energies are from the valence-band top, and states are counted down to −12 eV. A shell may have gaps between its marks, so its centre is a mean and needn't be a level. Weight in a distant band can pull a mark far out, and the centre too.", "The shares of the highest filled and the lowest empty state are means over any states that are degenerate with them. Those within 0.3 eV can differ, since a flatter band nearby can outweigh that state.", "The rest of the states lies in shells that aren't named, such as most elements' outer s, or in no orbital, as between the atoms. Most metals' empty p shells aren't projected on, so their neighbours' counts and shares take in part of that weight.", "The remaining notes are on the crystal's structure and ground state.", "The gap in r²SCAN+rVV10 is typically 20 to 30% too narrow, by our tests."], "values": {"filled_shells": {"C 2p": {"electrons_per_atom": 2.7, "centre_eV": -4.87, "lower_mark_eV": -7.0, "upper_mark_eV": -2.5}, "N 2p": {"electrons_per_atom": 3.6, "centre_eV": -3.25, "lower_mark_eV": -4.9, "upper_mark_eV": -2.3}, "H 1s": {"electrons_per_atom": 0.6, "centre_eV": -5.1, "lower_mark_eV": -7.0, "upper_mark_eV": -2.5}, "Cl 3p": {"electrons_per_atom": 5.8, "centre_eV": -0.64, "lower_mark_eV": -1.4, "upper_mark_eV": -0.2}}, "shares_within_0.3_eV_of_the_valence_band_top_percent": {"Cl 3p": 96, "C 2p": 2, "N 2p": 1, "the rest": 1}, "shares_within_0.3_eV_of_the_conduction_band_bottom_percent": {"C 2p": 41, "N 2p": 33, "H 1s": 15, "Cl 3p": 1, "the rest": 11}, "shares_of_the_highest_filled_state_percent": {"Cl 3p": 97, "C 2p": 2, "N 2p": 1, "the rest": 1}, "shares_of_the_lowest_empty_state_percent": {"C 2p": 39, "N 2p": 34, "H 1s": 17, "Cl 3p": 1, "the rest": 10}}, "structure": {"cell": {"a": 7.314, "b": 12.558, "c": 7.405}, "sites": [["Li", "4a", 0.0927, 0.2463, 0], ["C", "4a", 0.0432, 0.8801, 0.0411], ["C", "4a", 0.0481, 0.9942, 0.0242], ["C", "4a", 0.0826, 0.5476, 0.0289], ["C", "4a", 0.2288, 0.6219, -0.0008], ["N", "4a", 0.0535, 0.0856, 1.0103], ["N", "4a", 0.1517, 0.6804, 0.4777], ["H", "4a", -0.0303, 0.5884, 0.097], ["H", "4a", 0.0009, 0.8435, 0.9137], ["H", "4a", 0.0552, 0.1436, 0.6446], ["H", "4a", 0.0343, 0.5173, 0.8995], ["H", "4a", 0.1321, 0.4806, 0.1101], ["H", "4a", 0.1786, 0.8507, 0.0776], ["Cl", "4a", 0.22, 0.3035, 0.2688]], "relaxed_in": "r²SCAN+rVV10", "starting_structure": "a measured one from the Crystallography Open Database"}, "ground_state": {"method": "r²SCAN+rVV10", "program": "our DFT code", "energy_above_hull_meV_per_atom": 210, "magnetic_order": "none"}, "notes_on_the_results": {"notes": ["The remaining notes are on the crystal's structure and ground state.", "Its volume ends 8% smaller than in the measured structure from which it began. The calculation leaves out thermal and zero-point expansion."]}, "run_times": {"this_property": ["Our DFT code, r²SCAN+rVV10 single point with density of states (56 atoms, 48 k-points, 320-point k-mesh for the density of states): 2.2 min on 16 vCPUs (AMD EPYC)."]}}